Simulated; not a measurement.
{"material": "amorphous Hf₀.₈Sm₀.₂O₁.₉ on GaN", "family": "amorphous insulators on GaN and silicon carbide", "design": {"channel": "GaN", "host": "Hf", "guest": "Sm", "share": 0.2, "nitrogen": 0}, "what": "one cell of amorphous Hf₀.₈Sm₀.₂O₁.₉", "formula": "Hf24Sm6O57", "method": "Quenched from the melt with the learned potential PET-MAD, which also gave the vibrations, and relaxed with its cell in r²SCAN (our DFT code). The gap with vibrations is from one snapshot, so its difference from the gap at rest is noisy. A gap is at Γ. It passes over one filled level for every 20 anions, and up to as many empty ones that are spread over fewer than ten atoms. The optical permittivity is from r²SCAN in VASP.", "check_against_measurements": {"summary": "Barriers for holes were compared with 18 photoemission values from three groups, mostly of simple oxides on GaN. A change of insulator within one group's values was 0.63 eV off, against 1.03 eV for predicting no change, but among the metal oxides alone it was hardly better than predicting no change. Barriers for electrons failed the same check (1.6 eV off, no better than no change), and oxynitrides, the interface's own dipole and the other properties are unchecked.", "properties": {"barrier for holes": {"bar": "missed, with an error in a change of 0.63 eV, where 0.5 was allowed and predicting no change gives 1.03", "least_change_taken_as_resolved": "0.65 eV"}}, "failed": {"barrier for electrons": "an error in a change of 1.63 eV, against a bar of 0.50 and 1.60 for predicting no change"}}, "known_limit": "Against 12 measured cases on GaN and SiC, ten of this method's conduction edges were within about 0.8 eV, as often high as low. MgO's was about 3 eV too low, and that of an oxide of Al and Ti 1.5 eV too high. So a change in the barrier for electrons between insulators was no better than predicting none. Where our DFT code holds a lanthanide's 4f shell in the core, it uses pslibrary's PAW files with an added f projector. That projector was set by agreement with VASP, so a repeat in VASP isn't wholly independent.", "caveats": ["The learned potential treated Sm as Y. DFT has Sm with its 4f shell in the core, so the edges leave out any 4f levels.", "By our own rule, a cell is partly crystallised if its cations' strongest Bragg peak is over half a perfect crystal's. Glassy ones have 0.15 to 0.4 of it, and some lie between.", "The hybrid's gaps of these glasses can miss those of real films by about 2 eV either way. Silica's is 9.9 eV against a measured 8.9 (Afanas'ev and Stesmans, 2000), and MgO's barriers on GaN are 2.3 eV for holes and 0.1 for electrons, against a measured 1.2 and 2.8 (Supardan and colleagues, 2019)."], "quench_ps": 13.8, "partly_crystallised": false, "density_g_cm3": 8.977, "optical_permittivity_zz": 4.277, "gap_ev": {"r2scan": 4.622, "hse06": 5.701, "dielectric_dependent_pbe0": 6.308, "dielectric_dependent_pbe0_with_vibrations": 6.034}, "cations": {"Hf": {"anions_around": 6.458, "median_bond_angstrom": 2.106}, "Sm": {"anions_around": 7.5, "median_bond_angstrom": 2.418}}, "largest_force_left_ev_angstrom": 0.024, "structure_from_learned_potential": {"lattice_angstrom": [[10.385, 0.0, 0.0], [0.0, 10.385, 0.0], [0.0, 0.0, 10.385]], "sites_fractional": [["O", 0.6284, 0.9762, 0.0781], ["Hf", 0.6695, 0.7747, 0.9805], ["O", 0.1438, 0.3455, 0.0751], ["O", 0.2996, 0.8868, 0.8679], ["Hf", 0.6991, 0.1754, 0.0466], ["O", 0.4451, 0.0659, 0.3323], ["O", 0.496, 0.6937, 0.044], ["O", 0.3098, 0.1537, 0.0925], ["Hf", 0.2761, 0.3134, 0.2119], ["O", 0.1676, 0.193, 0.3209], ["Hf", 0.4501, 0.7507, 0.5], ["Hf", 0.7384, 0.4865, 0.8682], ["O", 0.8533, 0.1026, 0.6191], ["O", 0.8223, 0.8145, 0.0985], ["Sm", 0.1177, 0.7561, 0.5016], ["Hf", 0.9424, 0.1341, 0.8007], ["O", 0.624, 0.2029, 0.2128], ["Hf", 0.946, 0.963, 0.0627], ["O", 0.2924, 0.1091, 0.5345], ["O", 0.4022, 0.3424, 0.6052], ["O", 0.1075, 0.1227, 0.6936], ["O", 0.8345, 0.0286, 0.2425], ["Hf", 0.8651, 0.9797, 0.4288], ["O", 0.9342, 0.463, 0.2052], ["O", 0.4179, 0.4288, 0.1325], ["Sm", 0.2434, 0.9969, 0.2792], ["Hf", 0.9415, 0.7911, 0.7686], ["O", 0.9383, 0.5081, 0.9089], ["O", 0.8463, 0.8443, 0.5971], ["O", 0.3456, 0.8854, 0.1244], ["O", 0.0891, 0.0558, 0.9369], ["Hf", 0.4012, 0.7186, 0.218], ["Hf", 0.9534, 0.3643, 0.0317], ["O", 0.1872, 0.4562, 0.3282], ["Hf", 0.2005, 0.79, 0.9999], ["O", 0.095, 0.8982, 0.1569], ["O", 0.4065, 0.3252, 0.3627], ["Hf", 0.7665, 0.2923, 0.589], ["O", 0.1331, 0.3846, 0.5562], ["O", 0.7496, 0.3631, 0.0291], ["O", 0.8252, 0.2898, 0.7871], ["O", 0.3473, 0.1309, 0.8112], ["O", 0.636, 0.3027, 0.4482], ["Hf", 0.104, 0.1733, 0.5071], ["O", 0.9323, 0.2534, 0.4411], ["O", 0.5776, 0.8854, 0.8489], ["O", 0.8947, 0.1615, 0.0192], ["O", 0.0625, 0.9823, 0.4404], ["Sm", 0.5909, 0.4126, 0.2711], ["O", 0.8478, 0.9631, 0.8511], ["Hf", 0.211, 0.2092, 0.9302], ["Hf", 0.3741, 0.5345, 0.9758], ["O", 0.1113, 0.8639, 0.6835], ["O", 0.539, 0.819, 0.3219], ["O", 0.5395, 0.4802, 0.8924], ["O", 0.4244, 0.9045, 0.612], ["O", 0.3128, 0.3786, 0.8613], ["O", 0.2563, 0.641, 0.1175], ["Hf", 0.9984, 0.4355, 0.3944], ["Hf", 0.8417, 0.6511, 0.2132], ["O", 0.5616, 0.1922, 0.9207], ["O", 0.4398, 0.583, 0.3691], ["Sm", 0.1086, 0.49, 0.765], ["Hf", 0.2652, 0.9862, 0.7009], ["Hf", 0.4768, 0.1843, 0.4889], ["Hf", 0.6131, 0.9955, 0.2758], ["O", 0.0178, 0.7982, 0.9447], ["Hf", 0.493, 0.3136, 0.7776], ["O", 0.8203, 0.8011, 0.36], ["O", 0.6504, 0.4162, 0.701], ["O", 0.5828, 0.1651, 0.6583], ["Sm", 0.6617, 0.9558, 0.6749], ["O", 0.7205, 0.5756, 0.3386], ["Sm", 0.4441, 0.005, 0.9668], ["O", 0.9811, 0.6325, 0.3903], ["O", 0.9923, 0.6396, 0.658], ["O", 0.2261, 0.6258, 0.8781], ["O", 0.7256, 0.5984, 0.0665], ["Hf", 0.3134, 0.4625, 0.4799], ["Hf", 0.7976, 0.6602, 0.5084], ["O", 0.6711, 0.0217, 0.4594], ["O", 0.0551, 0.3005, 0.858], ["O", 0.7657, 0.6878, 0.8274], ["O", 0.2864, 0.8029, 0.3729], ["O", 0.8514, 0.4666, 0.5352], ["O", 0.623, 0.7146, 0.5704], ["O", 0.2924, 0.6347, 0.5717]]}, "structure_after_r2scan": {"lattice_angstrom": [[10.493, -0.197, 0.268], [-0.197, 10.218, 0.065], [0.268, 0.065, 10.532]], "sites_fractional": [["O", 0.6395, 0.9765, 0.0755], ["Hf", 0.6715, 0.7718, 0.9925], ["O", 0.137, 0.3486, 0.0785], ["O", 0.2933, 0.8905, 0.869], ["Hf", 0.6975, 0.1791, 0.0303], ["O", 0.4565, 0.0634, 0.3349], ["O", 0.4902, 0.7003, 0.0365], ["O", 0.3044, 0.1622, 0.0947], ["Hf", 0.2703, 0.3276, 0.209], ["O", 0.1661, 0.204, 0.3272], ["Hf", 0.4523, 0.7509, 0.4928], ["Hf", 0.7428, 0.4735, 0.8511], ["O", 0.8531, 0.0994, 0.627], ["O", 0.8263, 0.8084, 0.101], ["Sm", 0.1141, 0.7566, 0.5], ["Hf", 0.9424, 0.1377, 0.8035], ["O", 0.6328, 0.201, 0.2008], ["Hf", 0.9477, 0.9646, 0.0673], ["O", 0.2869, 0.105, 0.5295], ["O", 0.4017, 0.3457, 0.6012], ["O", 0.1061, 0.1198, 0.6963], ["O", 0.8468, 0.0251, 0.2419], ["Hf", 0.8697, 0.9832, 0.4277], ["O", 0.925, 0.4632, 0.2079], ["O", 0.4172, 0.4402, 0.1278], ["Sm", 0.2466, 0.0036, 0.2804], ["Hf", 0.9402, 0.7908, 0.7764], ["O", 0.9385, 0.5124, 0.907], ["O", 0.8509, 0.8401, 0.6022], ["O", 0.3421, 0.8825, 0.1239], ["O", 0.0872, 0.0599, 0.9397], ["Hf", 0.3961, 0.7149, 0.2163], ["Hf", 0.9513, 0.3724, 0.0321], ["O", 0.187, 0.4674, 0.3286], ["Hf", 0.1964, 0.787, 0.0052], ["O", 0.0919, 0.8967, 0.1561], ["O", 0.4025, 0.3236, 0.3555], ["Hf", 0.7608, 0.2787, 0.5809], ["O", 0.1293, 0.3766, 0.5508], ["O", 0.7476, 0.3737, 0.0234], ["O", 0.8237, 0.2907, 0.7847], ["O", 0.345, 0.137, 0.8097], ["O", 0.6393, 0.2994, 0.4393], ["Hf", 0.1025, 0.1719, 0.5121], ["O", 0.9299, 0.2362, 0.4364], ["O", 0.5834, 0.8775, 0.8584], ["O", 0.8906, 0.1683, 0.0164], ["O", 0.0637, 0.9789, 0.4417], ["Sm", 0.5994, 0.4228, 0.2543], ["O", 0.8553, 0.9599, 0.8611], ["Hf", 0.2096, 0.2148, 0.9361], ["Hf", 0.3811, 0.5416, 0.9694], ["O", 0.1131, 0.8601, 0.6883], ["O", 0.5423, 0.8184, 0.3115], ["O", 0.5471, 0.4814, 0.8848], ["O", 0.4201, 0.9024, 0.6095], ["O", 0.318, 0.3823, 0.8614], ["O", 0.2541, 0.6366, 0.1178], ["Hf", 0.996, 0.4278, 0.3892], ["Hf", 0.837, 0.6548, 0.229], ["O", 0.5635, 0.2001, 0.911], ["O", 0.439, 0.5841, 0.3667], ["Sm", 0.1175, 0.4983, 0.759], ["Hf", 0.2643, 0.9882, 0.7023], ["Hf", 0.4757, 0.1885, 0.4831], ["Hf", 0.6254, 0.0005, 0.2736], ["O", 0.0209, 0.7927, 0.9442], ["Hf", 0.4889, 0.314, 0.77], ["O", 0.8257, 0.7997, 0.3693], ["O", 0.6543, 0.4136, 0.6891], ["O", 0.5766, 0.164, 0.65], ["Sm", 0.6555, 0.9399, 0.6695], ["O", 0.7215, 0.5708, 0.3645], ["Sm", 0.445, 0.004, 0.9652], ["O", 0.9762, 0.6264, 0.3947], ["O", 0.9793, 0.6354, 0.6622], ["O", 0.2359, 0.6292, 0.8807], ["O", 0.6934, 0.604, 0.12], ["Hf", 0.3116, 0.4583, 0.4758], ["Hf", 0.7989, 0.653, 0.5191], ["O", 0.6806, 0.0231, 0.4535], ["O", 0.058, 0.3038, 0.8612], ["O", 0.765, 0.6804, 0.8427], ["O", 0.2926, 0.8006, 0.371], ["O", 0.8575, 0.4529, 0.5346], ["O", 0.6194, 0.7238, 0.5693], ["O", 0.2901, 0.6281, 0.5725]]}, "run_times": ["r²SCAN and HSE06 on the channel's crystal in our DFT code (4 atoms): 11 s on 16 vCPUs (Intel Xeon).", "melt, quench and vibrations of the glass with PET-MAD, 6 runs (87 atoms): 969 to 1,688 s each on 4 vCPUs (AMD EPYC, Intel Xeon).", "r²SCAN relaxation of the glass in our DFT code, 6 runs (87 atoms): 124 to 703 s each on 16 vCPUs (AMD EPYC, Intel Xeon).", "levels of the glass in our DFT code, once with HSE06 and twice with dielectric-dependent PBE0, 6 runs (87 atoms): 295 to 538 s each on 16 vCPUs (AMD EPYC, Intel Xeon).", "melt and quench of the insulator on the channel with PET-MAD, 10 runs (293 atoms): 997 to 1,511 s each on 16 vCPUs (AMD EPYC, Intel Xeon).", "r²SCAN relaxation of the stack in our DFT code, 10 runs (383 atoms): 609 to 1,025 s each on 16 vCPUs (AMD EPYC, Intel Xeon)."]}